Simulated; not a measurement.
{"formula": "Ga2O3", "space_group": "C2/m", "property": "a dopant's or impurity's charge states, levels and formation energy", "of": {"defect": "Li on Ga's site", "site": ["Ga", "4i", 0.0905, 0, 0.2948]}, "series": ["Guests on Ga's site in Ga2O3 (C2/m)", "Li on Ga's site in different crystals"], "results": {"r²SCAN": {"method": {"name": "r²SCAN supercell at one k-point, searched from several starting structures in PBEsol, corrected for its size, and set against HSE06's band edges, with the energies of the states that are stable or nearly so from a larger supercell of 160 atoms", "program": "VASP 6.6.1 for the supercells and the alignment of the band edges, and our DFT code for the host's permittivities, gap in HSE06 and competing phases, with our own scripts for the search, the relaxations and the size correction", "known_error": "As it's run here, against 16 measured levels of s and p elements on a site (12 in Si or Ge), this method was 0.09 eV off on average, or 7% of the gap (34% at worst), where guessing mid-gap is 31% off. That passed our mark. It gave no value for 2 more. The tests of the method as it's run here weren't blind: the calculation, and our rules for which values count, were refined after results on those cases had been seen, though nothing was fitted to them. Localised holes have come out as much as 0.8 eV too deep, which for Zn in Ga₂O₃ was 108% of the measured depth. Formation energies were checked only for 8 interstitial 3d metals in Si, and were 0.43 eV (16%) from measured ones on average, and mostly too low.", "formation_energies": "They are VASP's, all raised by 0.06 eV, which is our DFT code's difference from it on single points at a charge of −2, each with its own elements. That is because VASP's PAW files here are lighter."}, "values": {"host_band_gap_in_HSE06_eV": 4.2, "stable_charges": [0, -1, -2], "further_charges_may_be_stable": true, "transition_levels": [{"charges": "0/-1", "above_valence_band_eV": null, "below_conduction_band_eV": null}, {"charges": "-1/-2", "rests_on": "the carrier's orbital in the distorted cell without it, which avoids self-interaction", "above_valence_band_eV": 2.21, "below_conduction_band_eV": 1.99, "kind": "hole localised at the defect"}], "formation_energy_with_fermi_level_at_valence_band_top_eV": {"0": null, "-1": 5.56, "-2": 7.77}, "formation_energy_with_fermi_level_in_mid_gap_eV": null, "growth_for_these_energies": {"chemical_potentials_from_elements_at_0_K_eV": {"Li": 0.0, "Ga": 0.0}}, "unpaired_electrons": {"0": 2, "-1": 1, "-2": 0}, "capture_of_a_carrier": {"charge_before": -1, "captures": "electron", "zero_phonon_line_eV": 1.99, "relaxation_energy_eV": 1.16, "mean_phonon_energy_meV": 58, "huang_rhys_factor": 20.0, "classical_barrier_to_nonradiative_capture_eV": 0.15, "emission_peak_if_radiative_eV": 0.83, "emission_width_at_300_K_eV": 0.68}}, "bader_charges": {"method": "Bader's partition of r²SCAN's density in our DFT code, on VASP's structures and spins, in units of e. They are usually much smaller than formal charges.", "by_the_cell's_charge": {"+4": {"atom_that_it_replaces": 1.95, "nearest_neighbours": [{"element": "O", "count": 5, "mean_charge": -0.68, "in_the_perfect_crystal": -1.33}]}, "+3": {"atom_that_it_replaces": 1.95, "nearest_neighbours": [{"element": "O", "count": 5, "mean_charge": -0.76, "in_the_perfect_crystal": -1.33}]}, "+2": {"guest": 0.9, "atom_that_it_replaces": 1.95, "nearest_neighbours": [{"element": "O", "count": 4, "mean_charge": -0.88, "in_the_perfect_crystal": -1.33}]}, "+1": {"atom_that_it_replaces": 1.95, "nearest_neighbours": [{"element": "O", "count": 4, "mean_charge": -0.99, "in_the_perfect_crystal": -1.33}]}, "0": {"atom_that_it_replaces": 1.95, "nearest_neighbours": [{"element": "O", "count": 4, "mean_charge": -1.12, "in_the_perfect_crystal": -1.33}]}, "−2": {"atom_that_it_replaces": 1.95, "nearest_neighbours": [{"element": "O", "count": 4, "mean_charge": -1.36, "in_the_perfect_crystal": -1.33}]}}}, "second_code": {"method": "Our DFT code repeated the stable states in r²SCAN as single points on VASP's structures and spins, with its own PAW files and its own energies of the elements. It then searched each for a lower electronic state, with the spin free and the atoms held. The structures, the band edges, any change in a larger supercell and any hydrogen-like estimate are taken from the first calculation, so those aren't checked. For a localised carrier only the closed shell at its structure was repeated, since its energy is taken from that.", "levels_above_valence_band": {"(−1/−2)": {"VASP_eV": 2.21, "dft_eV": 2.18, "difference_as_percent_of_the_gap": -0.6}}, "search_by_charge": {"+4": "It found no state more than 0.05 eV lower.", "+3": "It found no state more than 0.05 eV lower.", "+2": "It found no state more than 0.05 eV lower.", "+1": "It found no state more than 0.05 eV lower.", "0": "It found no state more than 0.05 eV lower.", "−2": "It found no state more than 0.05 eV lower."}}}, "HSE06": {"method": {"name": "HSE06 supercell at one k-point, with the atoms relaxed from where r²SCAN left them after a search in PBEsol, and corrected for its size, with r²SCAN's changes of energy in a larger supercell of 160 atoms", "program": "Our DFT code, after the semilocal runs in VASP 6.6.1, with our own scripts for the search, the relaxations and the size correction", "known_error": "As it's run here, against 18 measured levels of s and p elements on a site (13 in Si or Ge), this method was 0.08 eV off on average, or 9% of the gap (36% at worst), and mostly too high, where guessing mid-gap is 32% off. That passed our mark. The tests of the method as it's run here weren't blind: the calculation, and our rules for which values count, were refined after results on those cases had been seen, though nothing was fitted to them. It usually binds a localised hole less deeply than the study in r²SCAN does."}, "values": {"host_band_gap_eV": 4.21, "stable_charges": null, "transition_levels": [{"charges": "+3/+2", "above_valence_band_eV": null, "below_conduction_band_eV": null}, {"charges": "+2/+1", "above_valence_band_eV": null, "below_conduction_band_eV": null}, {"charges": "+1/0", "above_valence_band_eV": null, "below_conduction_band_eV": null}, {"charges": "0/-1", "above_valence_band_eV": null, "below_conduction_band_eV": null}, {"charges": "-1/-2", "above_valence_band_eV": 1.74, "below_conduction_band_eV": 2.46}], "capture_of_a_carrier": {"charge_before": -1, "captures": "electron", "zero_phonon_line_eV": 2.46, "relaxation_energy_eV": 1.42, "mean_phonon_energy_meV": 57, "huang_rhys_factor": 24.9, "classical_barrier_to_nonradiative_capture_eV": 0.19, "emission_peak_if_radiative_eV": 1.04, "emission_width_at_300_K_eV": 0.75}}}, "DD-RSH-CAM": {"method": {"name": "DD-RSH-CAM supercell at one k-point, with the atoms relaxed from where r²SCAN left them after a search in PBEsol, and also from where the other hybrid did, and corrected for its size, with r²SCAN's changes of energy in a larger supercell of 160 atoms", "program": "Our DFT code, after the semilocal runs in VASP 6.6.1, with our own scripts for the search, the relaxations and the size correction", "known_error": "As it's run here, against 16 measured levels of s and p elements on a site (13 in Si or Ge), this method was 0.10 eV off on average, or 10% of the gap (42% at worst), and mostly too high, where guessing mid-gap is 31% off. That passed our mark. It gave no value for 2 more. The tests of the method as it's run here weren't blind: the calculation, and our rules for which values count, were refined after results on those cases had been seen, though nothing was fitted to them. Localised holes have come out over 1 eV too deep, which for Li in MgO is over 150% of the measured depth."}, "values": {"host_band_gap_eV": 5.72, "stable_charges": null, "transition_levels": [{"charges": "+3/+1", "above_valence_band_eV": null, "below_conduction_band_eV": null}, {"charges": "+1/0", "above_valence_band_eV": null, "below_conduction_band_eV": null}, {"charges": "0/-1", "above_valence_band_eV": null, "below_conduction_band_eV": null}, {"charges": "-1/-2", "above_valence_band_eV": 3.12, "below_conduction_band_eV": 2.6}]}}}, "explaining_quantities": {"about": "These are for the first supercell, and the charges that came out stable, except those whose energy is only an estimate. Each functional relaxes from the last one's structure, and stops once it's predicted to gain under 8 meV more (16 in r²SCAN, after its first step), so distances may be a few hundredths of an Å off its own minimum, or still the last one's. One k-point can split bonds that should be equal, by as much as 6% for a soft centre in a narrow gap, and so a splitting of that size doesn't show a real distortion. A guest's move off its site may be false too. Orbitals are Kohn–Sham ones at the supercell's one k-point, which misses the band edges, and count from that functional's own valence-band top with no correction for the cell's charge, so they aren't transition levels. The nearest atoms needn't all be bonded.", "host_band_edges_on_r²SCAN's_structure_with_the_mean_potentials_aligned": {"r²SCAN": {"valence_band_top_eV": 0.0, "conduction_band_bottom_eV": 3.0}, "HSE06": {"valence_band_top_eV": -0.86, "conduction_band_bottom_eV": 3.34}}, "host_static_permittivity_in_r²SCAN_principal_values": [10.1, 10.5, 12.4], "r²SCAN": {"moments_and_shares": "within VASP's atomic spheres", "nearest_atoms_of_the_replaced_atom_Å": {"O": [1.84, 1.84, 1.84, 1.87]}, "by_charge": {"+4": {"is_settled": false, "nearest_atoms_Å": {"O": [1.86, 1.87, 2.04, 2.06, 2.16]}, "guest_off_its_site_Å": 1.27, "largest_move_of_a_host_atom_Å": 1.73, "the_cell's_moment_μB": 4, "moment_on_the_guest_μB": -0.01, "highest_filled_orbital": {"eV": -0.08, "percent_on_the_guest": 0}, "lowest_empty_orbital": {"eV": 0.73, "percent_on_the_guest": 1}}, "+3": {"is_settled": false, "nearest_atoms_Å": {"O": [1.77, 1.87, 2.06, 2.06, 2.1]}, "guest_off_its_site_Å": 1.32, "largest_move_of_a_host_atom_Å": 1.66, "the_cell's_moment_μB": 3, "moment_on_the_guest_μB": -0.01, "highest_filled_orbital": {"eV": 0.37, "percent_on_the_guest": 1}, "lowest_empty_orbital": {"eV": 0.64, "percent_on_the_guest": 0}}, "+2": {"is_settled": false, "nearest_atoms_Å": {"O": [1.8, 1.89, 2.02, 2.03]}, "guest_off_its_site_Å": 1.26, "largest_move_of_a_host_atom_Å": 1.92, "the_cell's_moment_μB": 0, "highest_filled_orbital": {"eV": 0.17, "percent_on_the_guest": 0}, "lowest_empty_orbital": {"eV": 3.45, "percent_on_the_guest": 0}}, "+1": {"is_settled": false, "nearest_atoms_Å": {"O": [1.85, 1.9, 1.9, 1.91]}, "guest_off_its_site_Å": 0.15, "largest_move_of_a_host_atom_Å": 0.2, "the_cell's_moment_μB": 3, "moment_on_the_guest_μB": -0.01, "highest_filled_orbital": {"eV": -0.06, "percent_on_the_guest": 0}, "lowest_empty_orbital": {"eV": 0.69, "percent_on_the_guest": 0}}, "0": {"is_settled": false, "nearest_atoms_Å": {"O": [1.86, 1.87, 1.87, 1.88]}, "guest_off_its_site_Å": 0.12, "largest_move_of_a_host_atom_Å": 0.13, "the_cell's_moment_μB": 2, "moment_on_the_guest_μB": -0.01, "highest_filled_orbital": {"eV": 0.34, "percent_on_the_guest": 0}, "lowest_empty_orbital": {"eV": 0.51, "percent_on_the_guest": 0}}, "-1": {"nearest_atoms_Å": {"O": [1.85, 1.87, 1.91, 1.94]}, "guest_off_its_site_Å": 0.09, "largest_move_of_a_host_atom_Å": 0.18, "percent_of_the_trapped_carrier_on_the_guest": 0}, "-2": {"nearest_atoms_Å": {"O": [1.86, 1.86, 1.88, 1.94]}, "guest_off_its_site_Å": 0.01, "largest_move_of_a_host_atom_Å": 0.11, "the_cell's_moment_μB": 0, "highest_filled_orbital": {"eV": 0.63, "percent_on_the_guest": 0}, "lowest_empty_orbital": {"eV": 4.03, "percent_on_the_guest": 0}}}}, "HSE06": {"moments_and_shares": "Hirshfeld's and Voronoi's, in our DFT code", "nearest_atoms_of_the_replaced_atom_Å": {"O": [1.83, 1.84, 1.84, 1.87]}, "by_charge": {"+3": {"is_settled": false, "nearest_atoms_Å": {"O": [1.81, 1.89, 2.03, 2.17]}, "guest_off_its_site_Å": 1.53, "largest_move_of_a_host_atom_Å": 1.95, "the_cell's_moment_μB": 1, "moment_on_the_guest_μB": 0.01, "highest_filled_orbital": {"eV": -0.04, "percent_on_the_guest": 0}, "lowest_empty_orbital": {"eV": 2.39, "percent_on_the_guest": 1}}, "+2": {"is_settled": false, "nearest_atoms_Å": {"O": [1.79, 1.88, 2.01, 2.02]}, "guest_off_its_site_Å": 1.26, "largest_move_of_a_host_atom_Å": 1.95, "the_cell's_moment_μB": 0, "highest_filled_orbital": {"eV": 0.31, "percent_on_the_guest": 2}, "lowest_empty_orbital": {"eV": 4.96, "percent_on_the_guest": 1}}, "+1": {"is_settled": false, "nearest_atoms_Å": {"O": [1.83, 1.91, 1.91, 1.92]}, "guest_off_its_site_Å": 0.18, "largest_move_of_a_host_atom_Å": 0.21, "the_cell's_moment_μB": 3, "moment_on_the_guest_μB": 0.02, "highest_filled_orbital": {"eV": -0.07, "percent_on_the_guest": 0}, "lowest_empty_orbital": {"eV": 2.1, "percent_on_the_guest": 2}}, "0": {"is_settled": false, "nearest_atoms_Å": {"O": [1.85, 1.87, 1.94, 1.95]}, "guest_off_its_site_Å": 0.18, "largest_move_of_a_host_atom_Å": 0.2, "the_cell's_moment_μB": 2, "moment_on_the_guest_μB": 0.01, "highest_filled_orbital": {"eV": 0.32, "percent_on_the_guest": 1}, "lowest_empty_orbital": {"percent_on_the_guest": 1}}, "-1": {"is_settled": false, "nearest_atoms_Å": {"O": [1.85, 1.85, 1.89, 2.0]}, "guest_off_its_site_Å": 0.18, "largest_move_of_a_host_atom_Å": 0.14, "the_cell's_moment_μB": 1, "moment_on_the_guest_μB": 0.01, "highest_filled_orbital": {"eV": 0.51, "percent_on_the_guest": 1}, "lowest_empty_orbital": {"eV": 2.44, "percent_on_the_guest": 1}}, "-2": {"is_settled": false, "nearest_atoms_Å": {"O": [1.87, 1.88, 1.9, 1.97]}, "guest_off_its_site_Å": 0.01, "largest_move_of_a_host_atom_Å": 0.11, "the_cell's_moment_μB": 0, "highest_filled_orbital": {"eV": 0.59, "percent_on_the_guest": 1}, "lowest_empty_orbital": {"eV": 5.25, "percent_on_the_guest": 0}}}}, "DD-RSH-CAM": {"moments_and_shares": "Hirshfeld's and Voronoi's, in our DFT code", "nearest_atoms_of_the_replaced_atom_Å": {"O": [1.83, 1.83, 1.83, 1.87]}, "by_charge": {"+4": {"is_settled": false, "nearest_atoms_Å": {"O": [1.83, 1.83, 1.88, 2.09, 2.26]}, "guest_off_its_site_Å": 1.35, "largest_move_of_a_host_atom_Å": 1.47, "the_cell's_moment_μB": 4, "moment_on_the_guest_μB": 0.02, "highest_filled_orbital": {"eV": -0.08, "percent_on_the_guest": 0}, "lowest_empty_orbital": {"eV": 4.3, "percent_on_the_guest": 3}}, "+3": {"is_settled": false, "nearest_atoms_Å": {"O": [1.74, 1.88, 1.95, 2.1]}, "guest_off_its_site_Å": 1.33, "largest_move_of_a_host_atom_Å": 1.59, "the_cell's_moment_μB": 3, "moment_on_the_guest_μB": 0.01, "highest_filled_orbital": {"eV": 0.47, "percent_on_the_guest": 1}, "lowest_empty_orbital": {"eV": 4.52, "percent_on_the_guest": 2}}, "+1": {"is_settled": false, "nearest_atoms_Å": {"O": [1.82, 1.92, 1.92, 1.94]}, "guest_off_its_site_Å": 0.21, "largest_move_of_a_host_atom_Å": 0.16, "the_cell's_moment_μB": 3, "moment_on_the_guest_μB": 0.02, "highest_filled_orbital": {"eV": -0.07, "percent_on_the_guest": 0}, "lowest_empty_orbital": {"eV": 4.45, "percent_on_the_guest": 2}}, "0": {"is_settled": false, "nearest_atoms_Å": {"O": [1.86, 1.89, 1.94, 1.94]}, "guest_off_its_site_Å": 0.18, "largest_move_of_a_host_atom_Å": 0.16, "the_cell's_moment_μB": 2, "moment_on_the_guest_μB": 0.01, "highest_filled_orbital": {"eV": 0.48, "percent_on_the_guest": 1}, "lowest_empty_orbital": {"eV": 4.67, "percent_on_the_guest": 1}}, "-1": {"is_settled": false, "nearest_atoms_Å": {"O": [1.85, 1.85, 1.91, 1.99]}, "guest_off_its_site_Å": 0.18, "largest_move_of_a_host_atom_Å": 0.15, "the_cell's_moment_μB": 1, "moment_on_the_guest_μB": 0.01, "highest_filled_orbital": {"eV": 0.59, "percent_on_the_guest": 1}, "lowest_empty_orbital": {"eV": 4.88, "percent_on_the_guest": 2}}, "-2": {"is_settled": false, "nearest_atoms_Å": {"O": [1.88, 1.88, 1.92, 2.0]}, "guest_off_its_site_Å": 0.03, "largest_move_of_a_host_atom_Å": 0.14, "the_cell's_moment_μB": 0, "highest_filled_orbital": {"eV": 0.63, "percent_on_the_guest": 1}, "lowest_empty_orbital": {"eV": 6.81, "percent_on_the_guest": 0}}}}}, "structure": {"host": {"relaxed_in": "r²SCAN", "relaxed_by": "our DFT code", "cell": {"a": 12.256, "b": 3.04, "c": 5.809, "beta": 103.81}, "sites": [["Ga", "4i", 0.0905, 0, 0.2948], ["Ga", "4i", 0.3413, 0, 0.1856], ["O", "4i", 0.1642, 0, 0.6091], ["O", "4i", 0.1733, 0, 0.0635], ["O", "4i", 0.4963, 0, 0.7562]], "starting_structure": "a measured one from the Crystallography Open Database"}, "defect_in_r²SCAN": {"supercell_vectors_Å": [[7.517, 1.52, -5.638], [-6.128, 7.599, -0.002], [4.74, 7.599, 5.643]], "the_16_nearest_atoms_from_the_guest_by_charge_Å": {"+4, not settled": [["O", 0.08, 1.57, -1.01], ["O", 0.08, -1.57, -1.0], ["O", -2.04, 0.0, -0.02], ["O", 1.78, -0.01, 1.03], ["O", 2.15, -0.03, -0.17], ["O", -0.59, 1.44, 1.87], ["O", -0.58, -1.47, 1.88], ["Ga", -1.75, -0.02, 1.81], ["Ga", -1.88, 1.54, -1.25], ["Ga", -1.88, -1.55, -1.24], ["O", -1.66, 0.0, -2.58], ["Ga", 1.22, 1.66, 2.53], ["Ga", 1.22, -1.66, 2.55], ["Ga", 1.18, -3.02, -0.58], ["Ga", 1.16, 3.03, -0.58], ["O", 1.6, 2.99, 1.2]], "+3, not settled": [["O", 0.08, 1.5, -0.94], ["O", 0.09, -1.61, -0.94], ["O", -2.06, -0.05, -0.04], ["O", 1.85, 0.0, 0.92], ["O", 2.07, 0.05, -0.31], ["O", -0.55, -1.48, 1.86], ["O", -0.61, 1.43, 1.92], ["Ga", -1.75, -0.04, 1.78], ["Ga", -1.76, 1.53, -1.26], ["Ga", -1.85, -1.56, -1.27], ["O", -1.6, -0.04, -2.62], ["Ga", 1.12, 2.92, -0.63], ["Ga", 1.23, 1.64, 2.47], ["Ga", 1.25, -1.68, 2.51], ["Ga", 1.23, -3.05, -0.6], ["O", 1.63, 2.98, 1.16]], "+2, not settled": [["O", 0.5, 0.77, -1.55], ["O", -0.62, 1.02, 1.46], ["O", -1.71, 0.94, 0.52], ["O", 1.85, -0.72, 0.39], ["Ga", 2.3, 0.83, -0.82], ["O", 0.44, -2.22, -1.46], ["O", -0.54, -2.21, 1.71], ["Ga", -0.29, -2.87, 0.08], ["O", -1.94, 2.19, -0.26], ["Ga", 0.58, -0.67, -2.85], ["O", 1.92, 2.31, 0.4], ["Ga", -0.91, -0.77, 2.95], ["Ga", 2.36, -0.7, 2.18], ["Ga", 2.37, -2.21, -0.83], ["O", 2.53, -0.76, -2.17], ["O", -1.37, -0.72, -3.05]], "+1, not settled": [["O", 1.34, 0.01, -1.27], ["O", -1.09, -1.53, -0.29], ["O", -1.09, 1.53, -0.29], ["O", 0.3, 0.0, 1.89], ["Ga", -0.04, 3.04, 0.11], ["Ga", -0.04, -3.04, 0.12], ["Ga", 3.11, 0.0, -0.5], ["O", -0.54, -1.52, -2.73], ["O", -0.53, 1.54, -2.74], ["O", 2.78, -1.52, 0.67], ["O", 2.78, 1.53, 0.67], ["Ga", 1.46, -1.47, -2.55], ["Ga", 1.45, 1.49, -2.55], ["O", -3.33, 0.0, 0.63], ["O", -2.87, 0.01, -1.91], ["Ga", -3.05, -1.52, -0.54]], "0, not settled": [["O", 1.32, 0.01, -1.31], ["O", -1.1, 1.49, -0.27], ["O", -1.1, -1.49, -0.27], ["O", 0.36, 0.0, 1.85], ["Ga", -0.07, 3.0, 0.07], ["Ga", -0.07, -3.0, 0.08], ["Ga", 3.09, 0.01, -0.54], ["O", 2.8, -1.53, 0.63], ["O", 2.8, 1.54, 0.62], ["O", -0.52, -1.52, -2.84], ["O", -0.52, 1.54, -2.84], ["Ga", 1.44, -1.47, -2.59], ["Ga", 1.45, 1.49, -2.6], ["Ga", 0.03, -1.5, 3.0], ["Ga", 0.03, 1.51, 3.0], ["Ga", -3.02, 1.52, -0.55]], "-1": [["O", -1.11, -1.44, -0.31], ["O", 0.44, 0.07, 1.82], ["O", 1.33, 0.07, -1.37], ["O", -1.07, 1.58, -0.33], ["Ga", -0.11, -2.89, 0.0], ["Ga", -0.01, 3.09, 0.01], ["Ga", 3.1, 0.06, -0.61], ["Ga", 0.07, -1.42, 2.88], ["O", 2.82, -1.48, 0.55], ["Ga", 0.08, 1.53, 2.91], ["O", 2.83, 1.6, 0.55], ["O", -0.51, 1.59, -2.85], ["Ga", -2.94, -1.46, -0.6], ["Ga", 1.44, -1.42, -2.66], ["O", -3.36, 0.08, 0.54], ["Ga", 1.47, 1.54, -2.67]], "-2": [["O", -1.05, 1.5, -0.32], ["O", -1.06, -1.5, -0.31], ["O", 0.51, 0.0, 1.81], ["O", 1.37, 0.01, -1.37], ["Ga", -0.05, 2.94, -0.02], ["Ga", -0.05, -2.95, 0.0], ["Ga", 3.14, 0.0, -0.62], ["Ga", 0.12, 1.48, 2.87], ["Ga", 0.12, -1.47, 2.88], ["Ga", -2.88, 1.51, -0.6], ["Ga", -2.88, -1.51, -0.61], ["O", 2.88, -1.54, 0.54], ["O", 2.89, 1.54, 0.55], ["Ga", 1.49, -1.48, -2.66], ["O", -3.36, 0.0, 0.54], ["Ga", 1.5, 1.49, -2.67]]}}}, "notes": {"on all the methods": ["Charges from +4 to −2 were calculated, in a supercell of 80 atoms whose images lie 9.5 Å apart. There, at one mean-value k-point, away from Γ, VASP relaxed 181 defect structures with PBEsol, and then, with r²SCAN, the best at each charge that the defect held. A relaxation stops, often at its first step in the second functional, once it is predicted to gain under 4 meV more in the first or 8 meV in the second (16 after its first step), and that gain is counted. One that runs out of steps may have up to 50 meV left. The size correction (after Kumagai and Oba) uses a static permittivity of 10.1 to 12.5 by axis. Of the structures in PBEsol, 52 began from random distortions on the reported site, at charges of +4, +3, +2, +1, 0, −1 and −2, and 24 of these came to no usable end. Where PBEsol left other forms near the best there, the lowest few were relaxed in r²SCAN too. Last, nine in PBEsol began from the best structure of a nearby charge. That stage found no clearly lower state that is counted. Each of two sites of Ga had its own search through the charges. The numbers here are for the site Ga1, on which the defect costs least in PBEsol at a charge of −2.", "The levels on the other site are only for information, and are from r²SCAN's energies in the first supercell, counted from HSE06's valence-band top. On Ga2 it costs 0.01 eV more in mid-gap, and has (+3/+2) at 0.28 eV; (+2/+1) at 0.89 eV; (+1/−1) unsettled at 0.92 eV; (−1/−2) at 1.95 eV. So a lower state on another site may have been missed.", "Only the nearest neighbours are listed, so longer bonds may be left out.", "An element's sites are numbered in the order in which the structure lists them.", "Every value leaves out spin–orbit coupling, which in r²SCAN hardly changes the host's gap.", "The host was relaxed with its symmetry kept. On a coarser k-mesh that both codes took, VASP's gap with the supercell's PAW files differs from our DFT code's in HSE06 by −0.022 eV (−0.5%), and in DD-RSH-CAM by −0.020 eV (−0.4%).", "DD-RSH-CAM's share of exact exchange comes from the electronic permittivity in r²SCAN, and wasn't made self-consistent. Fitted to the screening in the random-phase approximation on r²SCAN's bands, its inverse range is 1.48 Å⁻¹.", "The search can still miss a lower structure. In 91 settled defects of a random sample, twelve further random starting structures at each charge that they held lowered the least energy at some Fermi level by over 0.1 eV in 11, in r²SCAN's first supercell. The median of those falls was 0.4 eV (17% of the gap), and the largest 1.9 eV. Counting unstable charges too, 27 of 424 states fell by over 0.1 eV. This record's values include no such further random structures.", "To scale any error here, 0.1 eV is 2.4% of this crystal's gap in HSE06. The tests and other runs of ours that the methods' notes cite mostly used earlier builds of the programs."], "on r²SCAN": ["Aligned by the mean electrostatic potential, HSE06's valence-band top lies 0.86 eV below r²SCAN's, and its conduction-band bottom 0.34 eV above r²SCAN's, whose gap is 3.00 eV with the supercell's settings. Unless it is said below, a deep level stays put while those edges move, so its depth changes by that edge's shift.", "With r²SCAN, VASP also relaxed the states that are stable or nearly so in a larger supercell, of 160 atoms whose images lie 12.2 Å apart, and corrected them likewise. That changed their energies by +0.15 eV at +4, +0.15 eV at +3, −0.07 eV at +2, +0.03 eV at +1, +0.01 eV at 0, +0.05 eV at −1 with the hole trapped and +0.03 eV at −2. The results include those changes, while the structures and the relaxation that follows a capture are the first cell's. Any other charge takes the change of the nearest one that was repeated without a trapped carrier. Counting from the valence-band top, the first cell alone gave (+4/+3) at 0.23 eV; (+3/+1) at 0.43 eV; (+1/−1) unsettled at 1.14 eV; (−1/−2) at 2.22 eV. Not all of that is settled. A still larger cell might move (+3/+2) by up to as much again, either way.", "At the level (−1/−2) the hole is localised on a single O (one with 2 Ga and 1 Li neighbours). Its energy is taken from the orbital that it empties, in the distorted cell with that orbital filled, since r²SCAN would spread it out, and moves with the valence-band top from r²SCAN to HSE06.", "At a charge of −2, it has 4 O at 1.86 to 1.94 Å, where Ga had 4 O at 1.83 to 1.87 Å. At a charge of 0, with two unpaired electrons and 70% of the atoms' spin on three O, it has 4 O at 1.86 to 1.88 Å, where Ga had 4 O at 1.83 to 1.87 Å. At a charge of +1, with three unpaired electrons and 70% of the atoms' spin on three O, it has 4 O at 1.85 to 1.91 Å, where Ga had 4 O at 1.83 to 1.87 Å. At a charge of +2, it has 4 O at 1.80 to 2.03 Å, where Ga had 4 O at 1.83 to 1.87 Å (of which 1 O is now 2.94 Å away), and lies 1.3 Å off the site, and one O atom has moved 1.9 Å off its site, and two O have formed a bond of 1.44 Å. At a charge of +3, with three unpaired electrons and 76% of the atoms' spin on three O, it has 5 O at 1.77 to 2.10 Å, where Ga had 4 O at 1.83 to 1.87 Å, and lies 1.3 Å off the site, and one O atom has moved 1.7 Å off its site, and two O have formed a bond of 1.25 Å. At a charge of −1 the defect has the localised hole. 78% of its orbital is on one O, with 9% on another O nearby. The first O's 2 bonds to Ga, of 1.78 to 1.85 Å, lengthen by between 0.10 and 0.14 Å, and its bond to Li, of 1.86 Å, lengthens by 0.08 Å. Farther out, one O at 2.84 Å moves most, by 0.22 Å inwards.", "At a charge of −1 the defect can capture an electron from the conduction-band bottom, which frees 1.99 eV. The atoms then move, by 2.0 amu^½ Å in mass-weighted distance, and give 1.16 eV to phonons, so the emission peaks at 0.83 eV. Of that relaxation, 0.37 eV is the correction for the cell's size, mostly for the ions' polarisation beyond it. The motion and its forces are only those within the cell. By the forces that set off that motion, the phonons' mean energy is 58 meV, and so the Huang–Rhys factor is 20. That makes the band 0.61 eV wide at half its height in the cold, and 0.68 eV at 300 K. The two states' parabolas cross 0.15 eV up, which is the classical barrier to capture without light. Any error in HSE06's gap passes into these energies. Stiff modes rule the phonons' mean energy, so the Huang–Rhys factor is a lower bound. In our tests of an earlier version of this method in GaN, emission peaks were 0.15 to 0.9 eV too low, or 4 to 26% of its gap.", "The spin isn't settled, since in the first supercell, with one unpaired electron the charge of +3 lies only about 0.11 eV higher than with three.", "At a charge of +4 the last hole lies on the host, is repelled by the defect, and is bound by less than the valence-band top moves from r²SCAN to HSE06, so that charge isn't counted. At a charge of +1, but for the move of the valence-band top to HSE06's, holes are bound hardly more deeply than in the perfect crystal, if at all, and may lie on the host. So that charge isn't counted. At a charge of 0 the second hole comes out 1.04 eV less deep than the first, but from plain r²SCAN, which tends to spread such carriers. So that charge may well lie lower, and its energy and levels aren't settled. That charge may be the lowest in mid-gap, so the energy there isn't settled. By this method a hole also traps itself in the perfect crystal, by 0.68 eV, so no more than the rest of its depth binds it to the defect. Whether a charge more positive than 0 is stable isn't known, since that turns on an energy that this method can't give.", "These numbers aren't settled, and are only for information. Counted from the valence-band top, the runs put the level (+4/+3) at 0.22 eV, the level (+3/+2) at 0.36 eV, the level (+2/+1) at 0.39 eV, the level (+1/0) at 1.13 eV and the level (0/−1) at 1.17 eV. In mid-gap the formation energy came out at 3.46 eV.", "HSE06 often makes so wide a gap too narrow, by a few tenths of an eV or, in the widest, by over 2 eV, so levels may lie further from one edge or both than is given, and one just inside the true gap may be missed. The edges' error also passes into the formation energies of charged states, and of those with a shallow or localised carrier.", "The formation energies count from the elements at 0 K, and not from a real growth, since a compound that limits that is held out so that predictions can be checked on it. So they don't tell how readily the defect forms, and may be below zero.", "Between the charges +4 and +3 this Li's Bader charge changes by only 0.01 e, so the carriers that make that difference probably lie mostly on the host's atoms.", "Between the charges +3 and +2 this Li's Bader charge changes by only 0.01 e, so the carriers that make that difference probably lie mostly on the host's atoms.", "Between the charges +2 and +1 this Li's Bader charge changes by only 0.01 e, so the carriers that make that difference probably lie mostly on the host's atoms.", "Between the charges +1 and 0 this Li's Bader charge changes by only 0.01 e, so the carriers that make that difference probably lie mostly on the host's atoms.", "Between the charges 0 and −2 this Li's Bader charge changes by only 0.01 e, so the carriers that make that difference probably lie mostly on the host's atoms.", "This Li has no valence electron left to give once the defect's charge is −2, so at +2 the further holes are on the host's atoms."], "on HSE06": ["Our DFT code then relaxed the perfect cell and nine of the defect's structures in HSE06, on the same lattice. The perfect cell's atoms moved by up to 0.01 Å, which gained 0.03 eV, and the defect's structures were given the same moves beforehand. The valence-band top and the gap of 4.21 eV are HSE06's by our DFT code for the crystal's own cell, whose atoms were relaxed likewise, but on a k-mesh and with its symmetry kept. That widened the gap by 0.01 eV.", "The study in r²SCAN has these doubts. At a charge of +4 the last hole lies on the host, is repelled by the defect, and is bound by less than the valence-band top moves from r²SCAN to HSE06, so that charge isn't counted. At a charge of +1, but for the move of the valence-band top to HSE06's, holes are bound hardly more deeply than in the perfect crystal, if at all, and may lie on the host. So that charge isn't counted. At a charge of 0 the second hole comes out 1.04 eV less deep than the first, but from plain r²SCAN, which tends to spread such carriers. So that charge may well lie lower, and its energy and levels aren't settled. That charge may be the lowest in mid-gap, so the energy there isn't settled. By this method a hole also traps itself in the perfect crystal, by 0.68 eV, so no more than the rest of its depth binds it to the defect. Whether a charge more positive than 0 is stable isn't known, since that turns on an energy that this method can't give. The hybrid started only from its structures, so a level beside a charge of +1 and 0 isn't settled here either.", "At each structure's end our DFT code searched for a lower electronic state, with the net spin free. The atoms were held in that search, so it can miss a state that is lower only once they have moved. For the states that count it found none more than 0.03 eV lower.", "With r²SCAN, VASP also relaxed the states that are stable or nearly so in a larger supercell, of 160 atoms whose images lie 12.2 Å apart, and corrected them likewise. That changed their energies by +0.15 eV at +4, +0.15 eV at +3, −0.07 eV at +2, +0.03 eV at +1, +0.01 eV at 0, +0.05 eV at −1 and +0.03 eV at −2. HSE06 wasn't run in that cell, and its energies at those charges are given the same changes. A still larger cell might move a level by up to as much again, either way. Any other charge takes the change of the nearest one that was repeated without a trapped carrier. Where its own hole is spread and not trapped, that state takes the change of the one without it.", "As the Fermi level rises through the gap, the defect's charge seems to go from +3 to +2, then +1, then 0, then −1, then −2. (+3/+2) isn't settled, and came out 0.35 eV above the valence-band top and 3.86 eV below the conduction-band bottom. (+2/+1) isn't settled, and came out 1.07 eV above the valence-band top and 3.13 eV below the conduction-band bottom. (+1/0) isn't settled, and came out 1.08 eV above the valence-band top and 3.13 eV below the conduction-band bottom. (0/−1) isn't settled, and came out 1.41 eV above the valence-band top and 2.80 eV below the conduction-band bottom. (−1/−2) lies 1.74 eV above the valence-band top and 2.46 eV below the conduction-band bottom.", "Counting from the valence-band top, the study from r²SCAN's energies, in HSE06's gap of 4.20 eV on r²SCAN's structure, has (+4/+3) at 0.22 eV; (+3/+2) at 0.36 eV; (+2/+1) at 0.39 eV; (+1/0) at 1.13 eV; (0/−1) unsettled at 1.17 eV; (−1/−2) at 2.21 eV. That study's energy at a charge of −1 isn't plain r²SCAN's, whose self-interaction tends to spread a carrier. The trapped hole's energy is taken from its orbital, as calculated in the same structure without that carrier. Not all of that study's levels are settled.", "At a charge of −2, it has 4 O at 1.87 to 1.97 Å, where Ga had 4 O at 1.83 to 1.86 Å. At a charge of −1, with one unpaired electron and 84% of the atoms' spin on one O, it has 4 O at 1.85 to 2.00 Å, where Ga had 4 O at 1.83 to 1.86 Å. At a charge of 0, with two unpaired electrons and 79% of the atoms' spin on two O, it has 4 O at 1.85 to 1.95 Å, where Ga had 4 O at 1.83 to 1.86 Å. At a charge of +1, with three unpaired electrons and 81% of the atoms' spin on three O, it has 4 O at 1.83 to 1.92 Å, where Ga had 4 O at 1.83 to 1.86 Å. At a charge of +2, it has 4 O at 1.79 to 2.02 Å, where Ga had 4 O at 1.83 to 1.86 Å (of which 1 O is now 2.94 Å away), and lies 1.3 Å off the site, and one O atom has moved 1.9 Å off its site, and two O have formed a bond of 1.41 Å.", "The defect's own relaxation in HSE06 gained 0.23 eV at +4, 0.22 eV at +3, 0.08 eV at +2, 0.05 eV at +1, 0.28 eV at 0, 0.36 eV at −1 and 0.04 eV at −2. With self-interaction taken out, the study in r²SCAN traps a hole 2.21 eV from the valence-band top, at a charge of −1. Methods can differ by half an eV or more on such a carrier, even on one structure.", "At a charge of −1 the defect can capture an electron from the conduction-band bottom, which frees 2.46 eV. The atoms then move, by 2.3 amu^½ Å in mass-weighted distance, and give 1.42 eV to phonons, so the emission peaks at 1.04 eV. Of that relaxation, 0.41 eV is the correction for the cell's size, mostly for the ions' polarisation beyond it. The motion and its forces are only those within the cell. By the forces that set off that motion, the phonons' mean energy is 57 meV, and so the Huang–Rhys factor is 25. That makes the band 0.67 eV wide at half its height in the cold, and 0.75 eV at 300 K. The two states' parabolas cross 0.19 eV up, which is the classical barrier to capture without light. Any error in HSE06's gap passes into these energies. Stiff modes rule the phonons' mean energy, so the Huang–Rhys factor is a lower bound. This hybrid's light, as it's calculated here, wasn't checked against measurement.", "HSE06 often makes so wide a gap too narrow, by a few tenths of an eV or, in the widest, by over 2 eV, so levels may lie further from one edge or both than is given, and one just inside the true gap may be missed.", "The search can miss holes that are trapped on separate anions, and the hybrid was given a further start for them only where its notes say so, on one choice of atoms. So a state with several holes may lie lower than any here, by some tenths of an eV or more, which would move or add levels on the valence band's side.", "At a charge of +3 or +2, some of the holes are in a bond between the host's own O atoms. In HSE06 the lowest such bond that we found in the perfect crystal, calculated likewise, has its own level (+2/0) 0.34 eV above the valence-band top. The perfect crystal wasn't tried with several such bonds, which may attract each other, so a level at which a second one forms may still be the host's.", "This Li has no valence electron left to give once the defect's charge is −2, so at +2 the further holes are on the host's atoms."], "on DD-RSH-CAM": ["Our DFT code then relaxed the perfect cell and ten of the defect's structures in DD-RSH-CAM, on the same lattice. The perfect cell's atoms moved by up to 0.06 Å, which gained 0.16 eV, and the defect's structures were given the same moves beforehand. The valence-band top and the gap of 5.72 eV are DD-RSH-CAM's by our DFT code for the crystal's own cell, whose atoms were relaxed likewise, but on a k-mesh and with its symmetry kept. That widened the gap by 0.04 eV. DD-RSH-CAM's share of exact exchange falls from 100% at short range to 26% at long range, which is the inverse of the crystal's electronic permittivity, and is half way between at 0.3 Å.", "The study in r²SCAN has these doubts. At a charge of +4 the last hole lies on the host, is repelled by the defect, and is bound by less than the valence-band top moves from r²SCAN to HSE06, so that charge isn't counted. At a charge of +1, but for the move of the valence-band top to HSE06's, holes are bound hardly more deeply than in the perfect crystal, if at all, and may lie on the host. So that charge isn't counted. At a charge of 0 the second hole comes out 1.04 eV less deep than the first, but from plain r²SCAN, which tends to spread such carriers. So that charge may well lie lower, and its energy and levels aren't settled. That charge may be the lowest in mid-gap, so the energy there isn't settled. By this method a hole also traps itself in the perfect crystal, by 0.68 eV, so no more than the rest of its depth binds it to the defect. Whether a charge more positive than 0 is stable isn't known, since that turns on an energy that this method can't give. The hybrid started only from its structures and what those became in the other hybrid, so a level beside a charge of +1 and 0 isn't settled here either.", "A charge of +4 isn't counted, since in r²SCAN the last carrier at +4 lies on the host, and is repelled by the defect.", "At each structure's end our DFT code searched for a lower electronic state, with the net spin free. The atoms were held in that search, so it can miss a state that is lower only once they have moved. For the states that count it found none more than 0.03 eV lower.", "At a charge of +3 the defect was also relaxed from the structure and spin that it has in HSE06, which gave no clearly lower state that it holds tightly.", "With r²SCAN, VASP also relaxed the states that are stable or nearly so in a larger supercell, of 160 atoms whose images lie 12.2 Å apart, and corrected them likewise. That changed their energies by +0.15 eV at +4, +0.15 eV at +3, −0.07 eV at +2, +0.03 eV at +1, +0.01 eV at 0, +0.05 eV at −1 and +0.03 eV at −2. DD-RSH-CAM wasn't run in that cell, and its energies at those charges are given the same changes. A still larger cell might move a level by up to as much again, either way. Any other charge takes the change of the nearest one that was repeated without a trapped carrier. Where its own hole is spread and not trapped, that state takes the change of the one without it.", "As the Fermi level rises through the gap, the defect's charge seems to go from +4 to +3, then +1, then 0, then −1, then −2. (+4/+3) isn't settled, and came out 1.33 eV above the valence-band top and 4.39 eV below the conduction-band bottom. (+3/+1) isn't settled, and came out 1.56 eV above the valence-band top and 4.16 eV below the conduction-band bottom. It takes more than one electron at once, but there the charge +2 lies 0.07 eV higher, so near that a negative U isn't shown. (+1/0) isn't settled, and came out 2.45 eV above the valence-band top and 3.27 eV below the conduction-band bottom. (0/−1) isn't settled, and came out 2.69 eV above the valence-band top and 3.04 eV below the conduction-band bottom. (−1/−2) lies 3.12 eV above the valence-band top and 2.60 eV below the conduction-band bottom.", "Counting from the valence-band top, the study from r²SCAN's energies, in HSE06's gap of 4.2 eV, has (+4/+3) at 0.22 eV; (+3/+2) at 0.36 eV; (+2/+1) at 0.39 eV; (+1/0) at 1.13 eV; (0/−1) unsettled at 1.17 eV; (−1/−2) at 2.21 eV. That puts (+4/+3) 3.97 eV, (+3/+2) 3.83 eV, (+2/+1) 3.81 eV, (+1/0) 3.06 eV and (−1/−2) 1.99 eV below HSE06's conduction-band bottom. That study's energy at a charge of −1 isn't plain r²SCAN's, whose self-interaction tends to spread a carrier. The trapped hole's energy is taken from its orbital, as calculated in the same structure without that carrier. Not all of that study's levels are settled.", "At a charge of −2, it has 4 O at 1.88 to 2.00 Å, where Ga had 4 O at 1.83 to 1.86 Å. At a charge of −1, with one unpaired electron and 89% of the atoms' spin on one O, it has 4 O at 1.85 to 1.99 Å, where Ga had 4 O at 1.83 to 1.86 Å. At a charge of 0, with two unpaired electrons and 87% of the atoms' spin on two O, it has 4 O at 1.86 to 1.94 Å, where Ga had 4 O at 1.83 to 1.86 Å. At a charge of +1, with three unpaired electrons and 88% of the atoms' spin on three O, it has 4 O at 1.82 to 1.94 Å, where Ga had 4 O at 1.83 to 1.86 Å. At a charge of +3, with three unpaired electrons and 91% of the atoms' spin on three O, it has 4 O at 1.74 to 2.10 Å, where Ga had 4 O at 1.83 to 1.86 Å (of which 1 O is now 2.18 Å away), and lies 1.3 Å off the site, and one O atom has moved 1.6 Å off its site, and two O have formed a bond of 1.17 Å.", "At a charge of +2 it can rearrange, but the best such structure that was found misses being stable by 0.07 eV where it comes nearest: it has 4 O at 1.78 to 2.02 Å, where Ga had 4 O at 1.83 to 1.86 Å (of which 1 O is now 2.94 Å away), and lies 1.2 Å off the site, and one O atom has moved 2.0 Å off its site, and two O have formed a bond of 1.40 Å.", "The defect's own relaxation in DD-RSH-CAM gained 0.61 eV at +4, 0.47 eV at +3, 0.25 eV at +2, 0.16 eV at +1, 0.50 eV at 0, 0.66 eV at −1 and 0.07 eV at −2. With self-interaction taken out, the study in r²SCAN traps a hole 2.21 eV from the valence-band top, at a charge of −1. Methods can differ by half an eV or more on such a carrier, even on one structure.", "The following capture's numbers are only for information, and aren't settled, since its level isn't. At a charge of 0 the defect can capture an electron from the conduction-band bottom, which frees 3.04 eV. The atoms then move, by 3.9 amu^½ Å in mass-weighted distance, and give 1.54 eV to phonons, so the emission peaks at 1.50 eV. Of that relaxation, 0.33 eV is the correction for the cell's size, mostly for the ions' polarisation beyond it. The motion and its forces are only those within the cell. By the forces that set off that motion, the phonons' mean energy is 54 meV, and so the Huang–Rhys factor is 29. That makes the band 0.68 eV wide at half its height in the cold, and 0.77 eV at 300 K. The two states' parabolas cross 0.36 eV up, which is the classical barrier to capture without light. Any error in DD-RSH-CAM's gap passes into these energies.", "In our tests on oxides of Zn, Cd or main-group metals, DD-RSH-CAM's gap was usually wider than the measured one, in nine of them by 0.7 eV on average. So this gap may be too wide, and levels may lie nearer one edge or both than is given.", "The search can miss holes that are trapped on separate anions, and the hybrid was given a further start for them only where its notes say so, on one choice of atoms. So a state with several holes may lie lower than any here, by some tenths of an eV or more, which would move or add levels on the valence band's side.", "At a charge of +3, some of the holes are in a bond between the host's own O atoms. In DD-RSH-CAM the lowest such bond that we found in the perfect crystal, calculated likewise, has its own level (+2/0) 1.40 eV above the valence-band top."]}, "run_times": ["HSE06 single point, with a search for lower states, in our DFT code (80 atoms): 12 s on one H200.", "HSE06 relaxation, with a search for lower states, in our DFT code, 10 runs (80 atoms): 11 to 52 s each on one H200.", "HSE06 band edges of the host in our DFT code (10 atoms): 18 s on 16 vCPUs (AMD EPYC).", "HSE06 relaxation of the host's own cell in our DFT code (10 atoms): 97 s on 8 vCPUs (Intel Xeon).", "HSE06 band edges of the host in our DFT code (10 atoms): 29 s on 8 vCPUs (AMD EPYC).", "DD-RSH-CAM single point, with a search for lower states, in our DFT code, 2 runs (80 atoms): 18 to 41 s each on one H200.", "DD-RSH-CAM relaxation, with a search for lower states, in our DFT code, 10 runs (80 atoms): 14 to 64 s each on one H200.", "DD-RSH-CAM band edges of the host in our DFT code (10 atoms): 24 s on 16 vCPUs (AMD EPYC).", "DD-RSH-CAM relaxation of the host's own cell in our DFT code (10 atoms): 240 s on 8 vCPUs (Intel Xeon).", "DD-RSH-CAM band edges of the host in our DFT code (10 atoms): 210 s on 8 vCPUs (Intel Xeon).", "DD-RSH-CAM relaxation, with a search for lower states, in our DFT code (80 atoms): 38 s on one H100.", "HSE06 single point, with a search for lower states, in our DFT code (80 atoms): 15 s on one H100.", "HSE06 single point of a reference in our DFT code, 2 runs (1 to 4 atoms): 10 to 37 s each on 8 vCPUs (AMD EPYC).", "r²SCAN single point, with a search for lower states, in our DFT code, 8 runs (80 atoms): 43 to 252 s each on 8 vCPUs (AMD EPYC, Intel Xeon).", "r²SCAN single point of a reference in our DFT code, 2 runs (1 to 4 atoms): 3 to 4 s each on 8 vCPUs (AMD EPYC)."]}